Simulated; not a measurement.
{"title": "Infrared bands before and after a step.", "sort": "later ligand exchange", "process": "Steps of this sort occur in a precursor's half-cycle of atomic layer deposition. These molecules and this surface are one of many combinations that were calculated for comparison, and need not be a working process.", "equation": "O–H* + O–HfCl₃* → (O)₂HfCl₂* + HCl", "notation": "A star marks what is bound to the surface. The atoms before a grafted atom count the surface's hydrogens that its ligands have taken, and it may be bonded to more.", "surface": "Its Hf atom is bonded to one O and one OH of the face's own", "molecules": ["HfCl₄, hafnium tetrachloride", "HCl, hydrogen chloride"], "series": [{"series": "on several surfaces: first HfCl₄ binds at X–H and loses Cl as HCl; and in this step the grafted group loses Cl as HCl to another X–H", "what_changes": "the surface"}, {"what_changes": "the central atom M", "here": "Hf"}, {"what_changes": "the ligand L", "here": "Cl"}, {"what_changes": "the number of ligands already lost", "here": 1}], "method": {"structures": "The slab was cut from the bulk crystal, with 7 atomic layers and an H-capped back. The lowest 2 layers and their H are held. The best arrangements from annealing with the learned potential PET-MAD-S were at most 0.01 eV lower in DFT. The cell has r²SCAN+rVV10's own lattice constants. A learned potential (or in a few steps a rule) proposed the step's product, and r²SCAN+rVV10 in our DFT code relaxed it and the surface before the step. Lower forms may exist. The periodic cell is 10.87 by 10.87 Å at 90°, with about 10 Å of vacuum along z. For this record each method relaxed all but the 32 held atoms again, in that same cell, by our quasi-Newton optimiser on VASP's forces, to 0.015 eV/Å unless a doubt says otherwise.", "dft": "Plane-wave PAW DFT in VASP 6.6.1, with a cutoff of 520 eV, a 2×2 mesh of k-points shifted from Γ by 0.5 and 0.5 of a step, Gaussian smearing of 0.01 eV, a dipole correction, and no spin unless a note says so. A value is r²SCAN+rVV10's unless it names another method.", "vibrations": "Each method's force constants are from central differences of its forces, at ±0.03 Å, or ±0.015 Å for an H on C, N, O, F or another H. Only the atoms whose positions are listed move: the added and the reacting groups, some other groups whose bond to H the step stretches, shortens or turns, and some of the atoms that hold them. The others are held in place, and atoms that a translation of the slab relates share their constants.", "bands": "A band gathers nearby modes with one assignment, and gives their summed intensity and their mean wavenumber, weighted by the intensities of r²SCAN+rVV10's modes. Another method's modes, and those with every moving H replaced by D, are matched by overlap, and left out where that is poor. Modes under 300 cm⁻¹ aren't given, nor the slab's own, nor most that are dark because like groups move out of phase. A band's coupling is the kinetic energy that the held neighbours would have as free masses, as a share of its own. It's stated from 4%, where the band is less sure, and the band is left out from 8%, or from 30% for a ligand's own motion. Some that are given still lie among the slab's own phonons, and would mix with them.", "assignments": "Our code makes the assignments, by each bond's share of the potential energy and the bends' kinetic energies. Shares are rough for bends, and for bonds in a ring or a bridge, so a name with a share under half is unsure too. “On” lists a group's bonded neighbours, and a dash says nothing of a bond's order. Symmetric and antisymmetric compare a bridge's bonds to like atoms, and otherwise the like bonds of the atom that is named first. A force constant is the Cartesian one between the bond's two atoms, along the bond, and not a valence one.", "intensities": "An intensity is the usual double-harmonic one, per mole of cells, for only the named directions of the field. The normal one is from the slope of the whole cell's dipole, so it includes the slab's screening, and is that for a field in the vacuum. That slope is found from the forces in fields of ±0.1 V/Å. The in-plane one sums both directions, from PBEsol's Born charges by perturbation theory, with no dipole correction. These are rough on so few k-points, and what their sum misses zero by is taken off the slab's own heavy atoms. ", "anharmonicity": "“With anharmonicity” is an estimate for stretches of H, which takes each bond as a Morse oscillator whose exponent is from DFT's forces at ±0.06 Å, with one exponent for all of a carbon's H. It's rough for hydrogen-bonded groups."}, "known_errors": ["Against 31 measured bands of groups on semiconductors, r²SCAN+rVV10's wavenumbers (with anharmonicity for stretches of H, and otherwise harmonic) are a median 0.6% off, or 12 cm⁻¹, with 12 too high. 30 are within 6%, and the worst is 7% off. Of 23 differences of 20 cm⁻¹ or more between like bands, 23 have the right sign, and their median error is 30%. That passed our marks, which were a median of 2.5%, nine in ten within 6%, four signs in five, and differences to 50%.", "Intensities weren't checked on surfaces. In 21 measured bands of 8 small gases, r²SCAN+rVV10's are a median 18% off, and lie between 0.7 and 1.6 times the measured ones, which are themselves unsure by 10 to 20%.", "On 10 structures, letting one more shell of atoms move moved the bands above 1200 cm⁻¹ by a median of under 0.1% (at most 0.9%), and moved or split the lower ones by a median 0.7% (at most 7.4%). The former's intensities of over 10 km/mol changed by a median of under 1% (at most 87%).", "On 10 structures, a cutoff of 800 eV with finer grids (or on a metal a finer k-mesh and semicore shells) moved the bands above 1200 cm⁻¹ by a median 0.4% (at most 0.9%), and moved or split the lower ones by a median 0.2% (at most 2.1%). The former's intensities of over 10 km/mol changed by a median 3% (at most 25%).", "Wavenumbers are unscaled, and are for this one structure at rest, with its periodic images moving in phase. Overtones, Fermi resonances, line widths, temperature, other conformers and sites, and coupling to groups that are held are all left out."], "before_the_step": {"moving_atoms": "HfSi₃H₂O₂Cl₃", "modes_given": "11 of 33", "bands": [{"assignment": "O–H stretch of OH on Hf and Si", "at": "O73", "modes": 1, "harmonic_per_cm": {"r²SCAN+rVV10": 3706, "rev-vdW-DF2": 3577, "PBEsol": 3505}, "with_anharmonicity_per_cm": 3512, "harmonic_with_D_per_cm": 2697, "bond_Å": {"r²SCAN+rVV10": 0.968, "rev-vdW-DF2": 0.979, "PBEsol": 0.984}, "force_constant_eV_per_Å2": 47.1}, {"assignment": "Si–H stretch of SiH on three Si", "at": "Si52", "modes": 1, "harmonic_per_cm": {"r²SCAN+rVV10": 2186, "rev-vdW-DF2": 2111, "PBEsol": 2120}, "with_anharmonicity_per_cm": 2108, "harmonic_with_D_per_cm": 1573, "bond_Å": {"r²SCAN+rVV10": 1.488, "rev-vdW-DF2": 1.501, "PBEsol": 1.502}, "force_constant_eV_per_Å2": 16.5}, {"assignment": "bend of OH on Hf and Si", "at": "O73", "modes": 1, "harmonic_per_cm": {"r²SCAN+rVV10": 994, "rev-vdW-DF2": 963, "PBEsol": 944}}, {"assignment": "Si–O stretch of O on Hf and Si", "at": "O83", "share_percent": 56, "mixed_with": "Hf–O stretch of O on Hf and Si (27%)", "modes": 1, "harmonic_per_cm": {"r²SCAN+rVV10": 944, "rev-vdW-DF2": 908, "PBEsol": 908}, "harmonic_with_D_per_cm": 950, "bond_Å": {"r²SCAN+rVV10": 1.652, "rev-vdW-DF2": 1.668, "PBEsol": 1.664}, "force_constant_eV_per_Å2": 22.2}, {"assignment": "Si–O stretch of OH on Hf and Si", "at": "O73", "modes": 1, "harmonic_per_cm": {"r²SCAN+rVV10": 723, "rev-vdW-DF2": 688, "PBEsol": 702}, "harmonic_with_D_per_cm": 701, "bond_Å": {"r²SCAN+rVV10": 1.721, "rev-vdW-DF2": 1.739, "PBEsol": 1.731}, "force_constant_eV_per_Å2": 16.1}, {"assignment": "bend of SiH on three Si", "at": "Si52", "modes": 2, "harmonic_per_cm": {"r²SCAN+rVV10": 612, "rev-vdW-DF2": 584, "PBEsol": 573}, "range_per_cm": [594, 619], "harmonic_with_D_per_cm": 456, "normal_intensity_km_per_mol": {"r²SCAN+rVV10": 1.2, "rev-vdW-DF2": 1.2, "PBEsol": 0.6}}, {"assignment": "Hf–O stretch of O on Hf and Si", "at": "O83", "share_percent": 45, "mixed_with": "motion of the slab's own bonds (26%); Si–O stretch of O on Hf and Si (17%)", "modes": 1, "harmonic_per_cm": {"r²SCAN+rVV10": 494, "rev-vdW-DF2": 476, "PBEsol": 484}, "harmonic_with_D_per_cm": 494, "bond_Å": {"r²SCAN+rVV10": 1.922, "rev-vdW-DF2": 1.93, "PBEsol": 1.924}, "force_constant_eV_per_Å2": 20.8}, {"assignment": "Hf–Cl stretch of Cl on Hf", "at": "Cl85 Cl86 Cl87", "modes": 3, "harmonic_per_cm": {"r²SCAN+rVV10": 365, "rev-vdW-DF2": 355, "PBEsol": 362}, "range_per_cm": [349, 375], "by_field_per_cm": {"normal": 370, "in_plane": 364}, "harmonic_with_D_per_cm": 364, "bond_Å": {"r²SCAN+rVV10": 2.347, "rev-vdW-DF2": 2.356, "PBEsol": 2.345}, "force_constant_eV_per_Å2": 12.9}], "agreement": "rev-vdW-DF2's wavenumbers lie a mean 3.7% below r²SCAN+rVV10's, and it agrees on the order of 4 of 4 pairs of bands 20 to 200 cm⁻¹ apart. PBEsol's wavenumbers lie a mean 3.7% below r²SCAN+rVV10's, and it agrees on the order of 4 of 4 pairs of bands 20 to 200 cm⁻¹ apart.", "positions_Å": "Si49 3.18 4.85 13.64; Si52 4.94 3.20 13.70; Si56 0.57 2.26 13.65; O73 2.49 5.09 15.20; H74 2.47 6.00 15.53; H78 5.30 2.83 15.09; O83 0.39 2.93 15.15; Hf84 1.11 3.83 16.69; Cl85 0.50 6.08 17.14; Cl86 3.14 2.87 17.32; Cl87 -0.29 2.85 18.28"}, "after_the_step": {"moving_atoms": "HfSi₃HO₂Cl₂", "modes_given": "9 of 27", "bands": [{"assignment": "Si–H stretch of SiH on three Si", "at": "Si52", "modes": 1, "harmonic_per_cm": {"r²SCAN+rVV10": 2154, "rev-vdW-DF2": 2079, "PBEsol": 2097}, "with_anharmonicity_per_cm": 2075, "harmonic_with_D_per_cm": 1549, "bond_Å": {"r²SCAN+rVV10": 1.494, "rev-vdW-DF2": 1.506, "PBEsol": 1.506}, "force_constant_eV_per_Å2": 16.0}, {"assignment": "Si–O stretch of O on Hf and Si", "at": "O73 O83", "share_percent": 67, "mixed_with": "symmetric Hf–O stretch of O on Hf and Si (32%)", "modes": 1, "harmonic_per_cm": {"r²SCAN+rVV10": 943, "rev-vdW-DF2": 907, "PBEsol": 922}, "harmonic_with_D_per_cm": 943, "bond_Å": {"r²SCAN+rVV10": 1.67, "rev-vdW-DF2": 1.687, "PBEsol": 1.681}, "force_constant_eV_per_Å2": 20.0}, {"assignment": "Si–O stretch of O on Hf and Si", "at": "O73 O83", "share_percent": 73, "mixed_with": "antisymmetric Hf–O stretch of O on Hf and Si (26%)", "modes": 1, "harmonic_per_cm": {"r²SCAN+rVV10": 830, "rev-vdW-DF2": 794, "PBEsol": 810}, "harmonic_with_D_per_cm": 830, "normal_intensity_km_per_mol": {"r²SCAN+rVV10": 0.5, "rev-vdW-DF2": 0.6, "PBEsol": 0.5}, "bond_Å": {"r²SCAN+rVV10": 1.671, "rev-vdW-DF2": 1.688, "PBEsol": 1.681}, "force_constant_eV_per_Å2": 20.0}, {"assignment": "bend of SiH on three Si", "at": "Si52", "modes": 2, "harmonic_per_cm": {"r²SCAN+rVV10": 616, "rev-vdW-DF2": 589, "PBEsol": 581}, "range_per_cm": [605, 619], "harmonic_with_D_per_cm": 458, "normal_intensity_km_per_mol": {"r²SCAN+rVV10": 0.9, "rev-vdW-DF2": 0.7, "PBEsol": 0.6}}, {"assignment": "antisymmetric Hf–O stretch of O on Hf and Si", "at": "O83", "share_percent": 67, "mixed_with": "Si–O stretch of O on Hf and Si (26%)", "modes": 1, "harmonic_per_cm": {"r²SCAN+rVV10": 535, "rev-vdW-DF2": 517, "PBEsol": 525}, "harmonic_with_D_per_cm": 535, "normal_intensity_km_per_mol": {"r²SCAN+rVV10": 0.1, "rev-vdW-DF2": 0.1, "PBEsol": 0.1}, "bond_Å": {"r²SCAN+rVV10": 1.925, "rev-vdW-DF2": 1.933, "PBEsol": 1.924}, "force_constant_eV_per_Å2": 21.3}, {"assignment": "symmetric Hf–O stretch of O on Hf and Si", "at": "O73", "share_percent": 60, "mixed_with": "Si–O stretch of O on Hf and Si (30%)", "modes": 1, "harmonic_per_cm": {"r²SCAN+rVV10": 531, "rev-vdW-DF2": 512, "PBEsol": 518}, "harmonic_with_D_per_cm": 541, "normal_intensity_km_per_mol": {"r²SCAN+rVV10": 0.2, "rev-vdW-DF2": 0.0, "PBEsol": 0.1}, "bond_Å": {"r²SCAN+rVV10": 1.921, "rev-vdW-DF2": 1.929, "PBEsol": 1.921}, "force_constant_eV_per_Å2": 21.7}, {"assignment": "antisymmetric Hf–Cl stretch of Cl on Hf", "at": "Cl85 Cl86", "modes": 1, "harmonic_per_cm": {"r²SCAN+rVV10": 389, "rev-vdW-DF2": 378, "PBEsol": 385}, "harmonic_with_D_per_cm": 388, "bond_Å": {"r²SCAN+rVV10": 2.331, "rev-vdW-DF2": 2.34, "PBEsol": 2.326}, "force_constant_eV_per_Å2": 15.1}, {"assignment": "symmetric Hf–Cl stretch of Cl on Hf", "at": "Cl85 Cl86", "share_percent": 74, "mixed_with": "motion of the slab's own bonds (22%)", "coupling_percent": 10, "modes": 1, "harmonic_per_cm": {"r²SCAN+rVV10": 374, "rev-vdW-DF2": 363, "PBEsol": 370}, "harmonic_with_D_per_cm": 374, "bond_Å": {"r²SCAN+rVV10": 2.333, "rev-vdW-DF2": 2.342, "PBEsol": 2.327}, "force_constant_eV_per_Å2": 14.8}], "agreement": "rev-vdW-DF2's wavenumbers lie a mean 3.6% below r²SCAN+rVV10's, and it agrees on the order of 7 of 7 pairs of bands 20 to 200 cm⁻¹ apart. PBEsol's wavenumbers lie a mean 2.4% below r²SCAN+rVV10's, and it agrees on the order of 7 of 7 pairs of bands 20 to 200 cm⁻¹ apart.", "positions_Å": "Si49 3.18 4.87 13.67; Si52 4.93 3.21 13.68; Si56 0.56 2.25 13.67; O73 2.54 5.04 15.21; H78 5.27 2.84 15.09; O83 0.37 2.88 15.21; Hf84 1.23 4.19 16.33; Cl85 -0.35 5.75 17.05; Cl86 2.31 3.08 18.07"}, "difference_spectrum": {"about": "r²SCAN+rVV10's harmonic spectrum of the moving groups alone, after the step less before, for a field along the normal, with Gaussian lines 20 cm⁻¹ wide at half height. These are its largest peaks above 1060 cm⁻¹ that come from the bands given, each as the km/mol of one line of the same height. A band that only shifts makes a loss beside a gain, though one of the two can be too low or too weak to be listed. Gases aren't included. Nor are any groups that were held, whose intensities can change by as much or more, as an adsorbate screens or turns them.", "peaks": [{"per_cm": 3706, "mostly": "O–H stretch of OH on Hf and Si"}, {"per_cm": 2186, "mostly": "Si–H stretch of SiH on three Si"}, {"per_cm": 2154, "mostly": "Si–H stretch of SiH on three Si"}], "held_groups": "By PBEsol's forces in fields of ±0.1 V/Å, and with each bond as a local mode, the held bonds' stretches' summed normal intensity goes from 33 to 29 km/mol for 2 O–H and from 17 to 21 km/mol for 3 Si–H."}, "run_times": ["r²SCAN+rVV10 relaxation in VASP, after a rough warm-up in PBEsol, 2 runs (85 to 87 atoms): 471 to 726 s each on 32 vCPUs (AMD EPYC).", "r²SCAN+rVV10 force constants and dipole derivatives by finite differences in VASP, after a rough warm-up in PBEsol, 9 runs (85 to 87 atoms): 1,273 to 6,174 s each on 32 vCPUs (AMD EPYC, Intel Xeon).", "r²SCAN+rVV10 forces in two fields along the normal in VASP, after a rough warm-up in PBEsol, 2 runs (85 to 87 atoms): 549 to 655 s each on 32 vCPUs (AMD EPYC).", "rev-vdW-DF2 relaxation in VASP, after a rough warm-up in PBEsol, 2 runs (85 to 87 atoms): 876 to 972 s each on 16 vCPUs (AMD EPYC, Intel Xeon).", "rev-vdW-DF2 force constants and dipole derivatives by finite differences in VASP, after a rough warm-up in PBEsol, 8 runs (85 to 87 atoms): 1,373 to 11,120 s each on 16 vCPUs (AMD EPYC, Intel Xeon).", "rev-vdW-DF2 forces in two fields along the normal in VASP, after a rough warm-up in PBEsol, 2 runs (85 to 87 atoms): 542 to 852 s each on 16 vCPUs (AMD EPYC).", "PBEsol relaxation in VASP, after a rough warm-up in PBEsol, 2 runs (85 to 87 atoms): 791 to 1,124 s each on 16 vCPUs (AMD EPYC).", "PBEsol force constants and dipole derivatives by finite differences in VASP, after a rough warm-up in PBEsol, 8 runs (85 to 87 atoms): 788 to 4,963 s each on 16 vCPUs (AMD EPYC, Intel Xeon).", "PBEsol Born charges by perturbation theory in VASP, after a rough warm-up in PBEsol, 2 runs (85 to 87 atoms): 2,615 to 3,809 s each on 16 vCPUs (AMD EPYC).", "PBEsol forces in two fields along the normal in VASP, after a rough warm-up in PBEsol, 2 runs (85 to 87 atoms): 435 to 622 s each on 16 vCPUs (AMD EPYC, Intel Xeon)."]}